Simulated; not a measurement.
{"formula": "Fr4PuO5", "space_group": "I4", "property": "band gap", "method": {"name": "HSE06, without phonons or spin–orbit coupling", "program": "dft", "known_error": "We have no test on such magnets, and in our tests on four magnetic dioxides of actinides HSE06 missed the measured gap by 0.3 eV on average."}, "notes": ["Whether the gap is direct is judged in the zone of the magnetic cell, which is twice as large as the crystal's primitive cell and folds its bands.", "Spin–orbit coupling, which is left out, splits a partly filled f shell, and may change this gap markedly.", "The remaining notes are on the crystal's structure and ground state.", "Nearly all the compounds of Fr from which the hull is built are copies of like elements' compounds, so a missing competing phase is likelier than usual.", "A partly filled 5f shell has several states in r²SCAN, and a calculation can end in one that is up to 0.1 eV per atom above the lowest, with another gap and another ranking of the magnetic orders.", "r²SCAN puts the filled 5f levels of plutonium too high and the empty ones too low, so the real gap may be much wider than r²SCAN's, as it was by 1.5 to 2 eV in our tests of three dioxides.", "r²SCAN+rVV10 can choose the wrong magnetic order, or give one to a crystal that really has none."], "caution": "The crystal's structure or ground state is in some doubt; see the notes after the results.", "values": {"band_gap_eV": 3.11, "gap_type": "direct", "least_direct_gap_eV": 3.11, "band_gap_with_spin_orbit_eV": null}, "structure": {"cell": {"a": 9.056, "c": 6.077}, "sites": [["Fr", "8c", 0.0925, 0.2993, 0], ["Pu", "2a", 0, 0, 0.4771], ["O", "2a", 0, 0, 0.1375], ["O", "8c", 0.0753, 0.2061, 0.5031]], "relaxed_in": "r²SCAN+rVV10", "starting_structure": "a guess, made by putting other elements into another crystal's structure, with its cell estimated from like compounds, by learned potentials and a fit to DFT's volumes"}, "ground_state": {"method": "r²SCAN+rVV10", "program": "dft", "energy_above_hull_meV_per_atom": 11, "band_gap_eV": 1.36, "band_gap_with_spin_orbit_eV": 1.27, "magnetic_order": "antiferromagnetic"}, "notes_on_the_results": {"notes": ["HSE06 with spin–orbit coupling isn't set up here for magnets. The change that the coupling makes in r²SCAN+rVV10 would leave a gap of 3.02 eV, but what it does to this partly filled shell there needn't hold in HSE06.", "The remaining notes are on the crystal's structure and ground state.", "The ground state's moments on plutonium are the spins alone, without the orbital moments that spin–orbit coupling brings. The real moments on plutonium, and their order, may be quite different, or they may vanish."]}, "run_times": {"this_property": ["HSE06 single point with band energies, 2 runs (20 atoms, 12 k-points, bands at 3 k-points, spin-polarised): 16 to 22 min each on 32 vCPUs (Intel Xeon).", "PBEsol+U single point, 2 runs (20 atoms, 6 k-points, spin-polarised): 28 to 42 s each on 4 vCPUs (Intel Xeon).", "PBEsol+U search for the lowest filling of the orbitals (20 atoms, 6 k-points, spin-polarised, light settings): 94 s on 4 vCPUs (Intel Xeon).", "Together these used 21 vCPU-hours."]}}